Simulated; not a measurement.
{"formula": "La8GeSe3S4", "space_group": "R-3m", "property": "surface energy and work function", "of": {"face": "(0 1 -1 2)", "terminations": ["La4GeSeS2, with La4Se2S2 at 3.00 Å beneath it as cut", "La4Se2S2, with La4GeSeS2 at 3.00 Å beneath it as cut"]}, "method": {"name": "r²SCAN+rVV10 on a slab", "program": "dft", "known_error": "In our r²SCAN tests, work functions were 0.2 eV too low on average and up to 0.7 (37 faces of 16 crystals), and five elements' mean surface energies within 21% of measurement; compounds' are untested."}, "notes": ["The surface stress is rough: in our test on one face of a metal, it went from 0.8 to 1.9 N/m with the mesh and the thickness.", "The cut breaks 5.6 La–S (2.94 to 3.00 Å), 4.2 La–Se (3.06 to 3.07 Å) and 1.4 La–Ge (3.01 Å) bonds per nm², for the two new faces together.", "The slab's two sides differ, so its energy and stress are their means, and any pair of numbers is in the order of the terminations.", "The slab is bare and stoichiometric. A learned potential (PET-OMat) chose its cut and starting positions, from which r²SCAN+rVV10 relaxed it, with its middle held. A reconstruction may have been missed, and no other thickness was tried."], "values": {"mean_surface_energy_J_per_m2": 0.8, "work_function_eV": [2.54, 2.18], "mean_tensile_surface_stress_averaged_over_directions_N_per_m": 1.1, "outer_atoms_move_out_from_slab_middle_A": [{"La": -0.12, "S": 0.06, "Ge": 0.06, "Se": 0.09}, {"La": -0.16, "Se": 0.14, "S": 0.08}]}, "structure": {"cell": {"a": 8.49, "c": 20.772}, "sites": [["La", "6c", 0, 0, 0.2447], ["La", "18h", 0.1638, 0.8362, 0.0866], ["Ge", "3a", 0, 0, 0], ["Se", "9e", 0.5, 0, 0], ["S", "3b", 0, 0, 0.5], ["S", "9d", 0.5, 0, 0.5]], "relaxed_in": "r²SCAN+rVV10", "starting_structure": "a calculated one from the Alexandria database", "slab": {"atoms": 32, "thickness_A": 12.0, "surface_cell": {"a": 8.48, "b": 8.49, "gamma": 90.0}}}, "ground_state": {"method": "r²SCAN+rVV10", "program": "dft", "energy_above_hull_meV_per_atom": 12, "magnetic_order": "none"}, "run_times": {"this_property": ["The learned potential PET-OMat, first guess at the structure, which DFT may not use (16 atoms): 10 s on 4 vCPUs (AMD EPYC).", "The learned potential PET-OMat, screening and relaxations of candidate slabs, 3 runs (at most 112 atoms): from 26 s (1 face) to 2.2 min (12 faces) on 16 vCPUs, summing to 3.2 min.", "r²SCAN+rVV10 relaxation in a fixed cell, 5 runs (32 atoms, 25 k-points, cell with vacuum): from 68 s (5 steps) to 2.8 min (6 steps) on 16 vCPUs (Intel Xeon), summing to 9.5 min.", "r²SCAN+rVV10 single point, 8 runs: from 32 s (16 atoms, 490 k-points) to 2.2 min (16 atoms, 539 k-points) on 16 vCPUs, summing to 11 min.", "Together these used 6.4 vCPU-hours.", "These runs were for 5 cuts of its faces together."]}}